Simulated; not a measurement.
{"formula": "LaAuBi", "space_group": "P6_3/mmc", "property": "optical response and colour of a metal", "method": {"name": "r²SCAN+rVV10", "program": "dft", "known_error": "In our tests on 21 metals, its reflectance near 633 nm missed the measured one by 4 percentage points in the median, but by 19 to 28 in copper, TiN and AuAl₂, and in an earlier test by 38 in VN."}, "notes": ["The spectrum is that of independent particles, without local fields or spin–orbit coupling. The free electrons' damping isn't calculated, but taken as 0.1 eV. The transitions between bands are smeared by 0.1 eV, and their lifetimes, which would smooth peaks and dips, are left out.", "A reflectance is a flat surface's at normal incidence, and the colour is that of its mirror reflection in daylight. They and ε are means over polarisations. The film is free-standing and has that mean ε, and the sunlight is AM1.5G. The sphere is far smaller than the wavelength, and a value for a range is a mean over photon energy.", "r²SCAN+rVV10 puts the filled d bands of Au too high, so any transitions from them begin too low, in a true metal by some tenths of an eV. r²SCAN+rVV10 misplaces the f levels of La, so the transitions from or to them are unreliable."], "caution": "Some of these results are doubtful; see the notes after them.", "values": {"unscreened_plasma_energy_of_free_electrons_eV": null, "polarisation_of_plasmon_and_onset": "none, as they are those of the mean ε", "lowest_plasmon_eV": null, "interband_onset_eV": null, "reflectance_percent": {"450 nm": 49, "550 nm": 52, "633 nm": 54, "650 nm": 53}, "permittivity_at_633_nm": {"ε1": 8.1, "ε2": 25}, "interband_ε2": {"0.5 eV": 15, "0.75 eV": 15, "1 eV": 21, "1.25 eV": 21, "1.5 eV": 23, "2 eV": 25, "3 eV": 15, "5 eV": 7.0}, "colour_CIELAB": {"L*": 77, "a*": 1, "b*": 3, "C*": 3}, "sunlight_absorbed_by_an_opaque_piece_percent": 49, "daylight_through_a_10_nm_film_percent": 21, "width_of_hyperbolic_range_eV": 0.0, "absorption_of_a_small_sphere_in_water_um2_per_um3": {"400 to 700 nm": 13, "700 to 1350 nm": 3.2}, "mean_interband_ε2_from_800_to_2500_nm": 19}, "structure": {"cell": {"a": 4.763, "c": 17.158}, "sites": [["La", "2a", 0, 0, 0], ["La", "2b", 0, 0, 0.25], ["Au", "4f", "1/3", "2/3", 0.1662], ["Bi", "4f", "1/3", "2/3", 0.6091]], "relaxed_in": "r²SCAN+rVV10", "starting_structure": "a guess, made by putting other elements into another crystal's structure, and relaxing or resizing it with learned potentials"}, "ground_state": {"method": "r²SCAN+rVV10", "program": "dft", "energy_above_hull_meV_per_atom": 30, "magnetic_order": "none"}, "notes_on_the_results": {"notes": ["In this method it is a semimetal, whose few free carriers depend on how the Fermi level is smeared. Their plasma energy comes out about 1.0 eV (1.1 across c and 0.9 along c), which is too rough to count as a value, and the plasmon gets none either.", "Up to 8 eV, the mean ε₂ of the transitions between bands has a local peak of 26 at 1.8 eV. It is already over 1 at 0.3 eV, the lowest energy that is looked at, so no onset is given.", "The absorption of a small sphere of it in water has no strong, clear peak between 0.5 and 5 eV, but rises to 75 μm² per μm³ by 5 eV. The sphere's plasmon needs ε₁ near −3.5 and a small ε₂.", "From 2.79 eV to 3.72 eV, ε₁ is negative for one polarisation and positive for another, and that is the widest of several such stretches. But to count as hyperbolic it has to be larger in size than ε₂ in both, and no such range is 0.05 eV wide. Within that stretch it comes nearest at 3.44 eV, where ε is −2.2 + 13i across c and 2.3 + 13i along c."]}, "run_times": {"this_property": ["r²SCAN+rVV10 single point with independent-particle optics (12 atoms, 243 k-points, 232 bands, k·p interpolation between the k-points): 3.0 min on 4 vCPUs (AMD EPYC)."]}}